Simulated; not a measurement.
{"formula": "MgRhGa", "space_group": "P-6m2", "property": "optical response and colour of a metal", "method": {"name": "r²SCAN", "program": "dft", "known_error": "In our tests on 21 metals, its reflectance near 633 nm missed the measured one by 4 percentage points in the median, but by 19 to 28 in copper, TiN and AuAl₂, and in an earlier test by 38 in VN."}, "notes": ["The spectrum is that of independent particles, without local fields or spin–orbit coupling. The free electrons' damping isn't calculated, but taken as 0.1 eV. The transitions between bands are smeared by 0.1 eV, and their lifetimes, which would smooth peaks and dips, are left out.", "A reflectance is a flat surface's at normal incidence, and the colour is that of its mirror reflection in daylight. They and ε are means over polarisations. The film is free-standing and has that mean ε, and the sunlight is AM1.5G. The sphere is far smaller than the wavelength, and a value for a range is a mean over photon energy.", "The lowest plasmon is taken as the first energy at which ε₁ rises through zero with an ε₂ under 2, or under 5 if that zero is sharp. The strongest peak of energy loss can lie far higher. Over 8 eV ε₁ often grazes zero, so the plasmon can be many eV wide, and another zero could have counted. Its energy hasn't been tested against measurement."], "values": {"unscreened_plasma_energy_of_free_electrons_eV": 6.41, "least_unscreened_plasma_energy_over_polarisations_eV": 3.81, "polarisation_of_plasmon_and_onset": "across c", "lowest_plasmon_eV": 14.72, "interband_onset_eV": null, "reflectance_percent": {"450 nm": 56, "550 nm": 57, "633 nm": 57, "650 nm": 57}, "permittivity_at_633_nm": {"ε1": -0.56, "ε2": 17}, "interband_ε2": {"0.5 eV": 5.8, "0.75 eV": 3.8, "1 eV": 15, "1.25 eV": 18, "1.5 eV": 17, "2 eV": 17, "3 eV": 13, "5 eV": 7.4}, "plasmonic_quality_−ε1/ε2_at_633_nm": 0.03, "colour_CIELAB": {"L*": 80, "a*": -2, "b*": 1, "C*": 2}, "sunlight_absorbed_by_an_opaque_piece_percent": 39, "daylight_through_a_10_nm_film_percent": 24, "width_of_hyperbolic_range_eV": 0.09, "absorption_of_a_small_sphere_in_water_um2_per_um3": {"400 to 700 nm": 15, "700 to 1350 nm": 4.5}, "mean_interband_ε2_from_800_to_2500_nm": 12}, "structure": {"cell": {"a": 4.25, "c": 3.03}, "sites": [["Mg", "1a", 0, 0, 0], ["Rh", "1d", "1/3", "2/3", 0.5], ["Ga", "1f", "2/3", "1/3", 0.5]], "relaxed_in": "r²SCAN", "starting_structure": "a calculated one from the Alexandria database"}, "ground_state": {"method": "r²SCAN", "program": "dft", "energy_above_hull_meV_per_atom": 64, "magnetic_order": "none"}, "notes_on_the_results": {"notes": ["The free electrons' plasma energy is 6.41 eV (7.4 across c and 3.8 along c). The plasmon is given for light polarised across c, where the crystal conducts best. That polarisation's ε₁ first rises through zero at 6.78 eV, but with an ε₂ of 4.7 that is too damped to count as a plasmon. With such a loss a zero counts only if its width is under a fifth of its energy, and this one's width is 3.76 eV. The lowest zero that is sharp, or has little loss, is the plasmon at 14.72 eV. By axis, the lowest plasmons are: none under 8 eV (a zero at 6.78 eV is too damped) across c and 0.86 eV along c.", "Up to 8 eV, the mean ε₂ of the transitions between bands has local peaks of 19 at 2.3 eV and 5.2 at 7.0 eV. For light polarised across c, the ε₂ of the transitions between bands is already over 1 at 0.3 eV, the lowest energy that is looked at, so no onset is given. A clear window, in which it stays under 1 just above the plasmon, is looked for only where the plasmon lies under 5 eV.", "At 633 nm, by axis, ε is −8.3 + 18i across c and 15 + 15i along c. Depending on the polarisation, it reflects 63% across c and 45% along c, a contrast of 18 points.", "The absorption of a small sphere of it in water has no strong, clear peak between 0.5 and 5 eV, but rises to 74 μm² per μm³ by 5 eV. The sphere's plasmon needs ε₁ near −3.5 and a small ε₂.", "From 0.94 eV to 1.03 eV the crystal is hyperbolic: ε₁ is negative for one polarisation and positive for another, and in both larger in size than ε₂. The loss matters least at 0.95 eV, where ε is −32 + 25i across c and 4.7 + 3.7i along c. Its lower end is set by the positive ε₁, and just beyond it ε is 3.6 + 3.7i along c. Its upper end is set by the negative ε₁, and just beyond it ε is −27 + 27i across c."]}, "run_times": {"this_property": ["r²SCAN single point with independent-particle optics (3 atoms, 1,400 k-points, 42 bands, k·p interpolation between the k-points): 23 s on 4 vCPUs (AMD EPYC)."]}}